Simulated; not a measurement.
{"formula": "MnFe(PO4)2", "space_group": "Pmc2_1", "property": "relaxed structure and formation energy", "method": {"name": "r²SCAN+U (U = 1.7 eV on Mn and 2.5 eV on Fe)", "program": "dft", "known_error": "On oxides and halides with a U in our tests, it missed measured formation enthalpies by 0.03 eV per atom and volumes by 1% on average. Its competing phases and elements may have used any of our builds. Put on one zero, their energies agreed within 0.13 meV per atom in nine of ten, but about one magnetic run in fifty ended in another state."}, "notes": ["A learned potential took the relaxation's first steps, and DFT finished it. No distortion of lower symmetry was looked for, except any that an order of spins or orbitals brings, so the crystal may be unstable against one.", "The hull is built from a list of measured and predicted phases of these elements, in the same method. Most of those were relaxed by a learned potential and then loosely by DFT, which in a few left the potential's cell as it was.", "The energies of the metals with a U, and of O₂, F₂ and Cl₂, each have a shift that is fitted to measured formation enthalpies.", "A label such as P1 counts that element's sites, in the structure's order.", "The formation energy is relative to Mn's fitted energy, Fe's fitted energy, black P (measured enthalpies usually start from red P or else from white P, which lies higher) and O₂'s fitted energy.", "In our tests on oxides, the gap in r²SCAN with a U missed measured ones by 0.5 eV on average, and was about as often too wide as too narrow.", "r²SCAN+U can choose the wrong magnetic order, or give one to a crystal that really has none."], "caution": "Some of these results are doubtful; see the notes after them.", "structure": {"cell": {"a": 5.86, "b": 4.799, "c": 9.739}, "sites": [["Mn", "2a", 0, 0.1716, 0], ["Fe", "2b", 0.5, 0.3088, 0.4406], ["P", "2a", 0, 0.3513, 0.3136], ["P", "2b", 0.5, 0.1411, 0.1249], ["O", "2a", 0, 0.0355, 0.3385], ["O", "2a", 0, 0.3977, 0.1583], ["O", "2b", 0.5, 0.0803, 0.2772], ["O", "2b", 0.5, 0.4512, 0.0986], ["O", "4c", 0.206, 0.4964, 0.3835], ["O", "4c", 0.2971, -0.0087, 0.0508]], "relaxed_in": "r²SCAN+U (U = 1.7 eV on Mn and 2.5 eV on Fe)", "before_relaxation": {"source": "a calculated one from the Materials Project", "space_group": "Pmc2_1", "cell": {"a": 5.974, "b": 4.889, "c": 9.922}, "sites": [["Mn", "2a", 0, 0.1828, 0], ["Fe", "2b", 0.5, 0.2923, 0.4388], ["P", "2a", 0, 0.3352, 0.3168], ["P", "2b", 0.5, 0.1602, 0.1191], ["O", "2a", 0, 0.0208, 0.3372], ["O", "2a", 0, 0.3909, 0.1637], ["O", "2b", 0.5, 0.0932, 0.2691], ["O", "2b", 0.5, 0.4675, 0.0949], ["O", "4c", 0.2037, 0.4762, 0.3873], ["O", "4c", 0.3004, 0.0105, 0.0447]]}}, "values": {"formation_energy_eV_per_atom": -2.258, "energy_above_hull_meV_per_atom": 11, "band_gap_eV": 1.49, "gap_is_direct": true, "least_direct_gap_eV": 1.49, "density_g_per_cm3": 3.65, "volume_Å3_per_atom": 11.41, "magnetic_order": "antiferromagnetic", "kind_of_order_is_decided_in_this_method": true, "net_moment_μB_per_formula_unit": 0.0, "dimensions_of_bonding": 3, "is_polar": true, "nearest_neighbours_Å": {"P–O": 1.51, "Mn–O": 1.86, "Fe–O": 1.92}, "neighbours": {"Mn": "6 O (4 at 1.86 to 2.01 and 2 at 2.30 Å) [MnO₆ octahedron, uneven bonds, angles 63 to 120°]", "Fe": "6 O at 1.92 to 2.15 Å [FeO₆ octahedron, uneven bonds, angles 67 to 117°]", "P1 and P2": "4 O at 1.51 to 1.57 Å", "O1 and O2": "1 P at 1.53 Å and 1 Mn at 1.86 to 1.88 Å (P–O–Mn 131 to 137°)", "O3 and O4": "1 P at 1.51 Å and 1 Fe at 1.92 to 1.93 Å (P–O–Fe 134 to 137°)", "O5": "1 P at 1.55 Å, 1 Fe at 2.02 Å (P–O–Fe 126°) and 1 Mn at 2.30 Å", "O6": "1 P at 1.57 Å, 1 Mn at 2.01 Å and 1 Fe at 2.15 Å"}, "shortest_distances_of_other_pairs_Å": {"Mn–Fe": 3.77}, "lowest_mixture_of_other_formulas": [{"formula": "MnPO4", "space_group": "P2_1/c", "share_of_atoms": 0.5, "formation_energy_eV_per_atom": -2.34, "structure_is_by_analogy": true}, {"formula": "FePO4", "space_group": "P-1", "share_of_atoms": 0.5, "formation_energy_eV_per_atom": -2.197, "structure_is_from": "the Materials Project"}], "energy_above_that_mixture_meV_per_atom": 11}, "notes_on_the_results": {"notes": ["Through its 6 O, Mn shares an edge with 1 P, and corners with 4 Fe and 4 P. Through its 6 O, Fe shares an edge with 1 P, and corners with 4 Mn and 4 P. Through its 4 O, P1 shares an edge with 1 Mn, and corners with 2 Mn and 2 Fe. Through its 4 O, P2 shares an edge with 1 Fe, and corners with 2 Mn and 2 Fe.", "The FePO₄ in the mixture lies 17 meV per atom below a measured form, which is in space group P3_121 (COD 1518115).", "Another structure of this formula, one from the Materials Project in space group P2_1/m, lies 1 meV per atom below the crystal, which counts as a tie, and has nearly the same volume.", "Occupations of the d shells' natural orbitals, out of 1 for each spin, with U = 2.5 eV on Fe and 1.7 eV on Mn: Mn, majority 0.99 × 4, 0.42 and minority 0.23, 0.12, 0.09, 0.06 × 2; Fe, majority 1.00 × 2, 0.99 × 3 and minority 0.24, 0.20, 0.10, 0.09 × 2.", "The electrons with a U may settle in several states, and this is the lowest that a search found in this cell.", "The band gap is direct, at the zone-boundary point k = (0, 0.5, 0.5). Here k is in the reciprocal axes of the conventional cell."]}, "run_times": {"relaxation_and_ground_state": ["The learned potential PET-OMat, first guess at the structure, which DFT may not use (24 atoms): 12 s on 4 vCPUs (Intel Xeon).", "r²SCAN+U single point, 29 runs (spin-polarised): from 10 s (24 atoms, 16 k-points, light settings) to 3.8 min (24 atoms, 144 k-points) on 4 vCPUs, summing to 18 min.", "r²SCAN+U single point (48 atoms, 16 k-points, spin-polarised, light settings): 11 s on 16 vCPUs (AMD EPYC).", "r²SCAN+U search for the lowest filling of the orbitals (24 atoms, 12 k-points, spin-polarised, light settings): 74 s on 4 vCPUs (Intel Xeon Platinum 8488C).", "r²SCAN+U search for the lowest filling of the orbitals (24 atoms, 12 k-points, spin-polarised, light settings): 2 s on one H100 GPU.", "r²SCAN+U relaxation, 3 runs (24 atoms, 36 k-points, spin-polarised): from 52 s (6 steps) to 2.6 min (7 steps) on 4 vCPUs, summing to 4.5 min.", "r²SCAN+U single point with band energies (24 atoms, 144 k-points, bands at 94 k-points, spin-polarised): 5 s on one H100 GPU.", "r²SCAN+U single point with band energies (24 atoms, 144 k-points, bands at 17 k-points, spin-polarised): 31 s on 16 vCPUs (AMD EPYC).", "Together these used 1.8 vCPU-hours and 7 s of an H100."]}}